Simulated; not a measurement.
{"material": "amorphous Si₇₂B₂₈ oxide", "nominal_atomic_percent": {"B": 9.79, "O": 65.03, "Si": 25.17}, "how_its_cells_were_made": "The learned potential PET-MAD-S 1.6 cooled 6 melts of about 102 atoms (starting temperature 4400 to 4500 K) at 120 K/ps, with its pressure corrected to DFT's, to 45% of their starting temperature, and then to 300 K in a few ps. VASP, in r²SCAN+rVV10 without spin, then relaxed each glass's atoms and volume at 0 K. Springs kept the hot anions from pairing. So fast a quench leaves more disorder than a real glass has, and the composition may really crystallise or unmix.", "cell": "Number 1 of 6. One cell's values scatter about the glass's.", "atoms_in_the_cell": {"B": 10, "O": 65, "Si": 25}, "structure": {"method": "A learned potential's quench, last relaxed in r²SCAN+rVV10 by our DFT code.", "cubic_cell_side_angstrom": 11.327, "positions_angstrom": {"B": [[0.31, 0.14, 4.08], [1.4, 5.47, 1.66], [3.45, 9.87, 0.77], [10.35, 10.48, 10.39], [6.41, 7.09, 8.38], [3.55, 10.32, 9.8], [4.92, 5.72, 1.37], [1.89, 7.84, 0.83], [10.4, 9.55, 4.76], [10.68, 8.48, 0.58]], "O": [[9.61, 6.58, 6.87], [9.55, 1.87, 1.41], [4.83, 2.2, 5.52], [7.97, 2.27, 8.48], [7.87, 11.14, 1.19], [5.23, 6.79, 2.17], [0.72, 8.48, 0.56], [1.58, 3.04, 6.23], [2.04, 6.49, 1.0], [6.85, 6.07, 9.17], [0.19, 10.09, 4.18], [10.27, 8.2, 4.87], [3.99, 9.5, 8.8], [9.4, 10.39, 5.2], [3.41, 2.08, 1.37], [3.52, 3.83, 10.82], [2.68, 7.4, 7.82], [3.39, 1.05, 3.7], [4.3, 4.61, 1.91], [6.74, 8.37, 8.71], [11.26, 10.38, 9.38], [9.13, 1.48, 4.01], [5.8, 4.05, 7.1], [7.63, 1.93, 11.02], [0.78, 6.7, 6.04], [0.88, 0.96, 7.8], [10.0, 9.4, 11.15], [7.34, 10.95, 3.74], [7.77, 0.91, 6.13], [3.54, 5.1, 6.4], [6.07, 9.38, 1.99], [4.07, 8.91, 6.28], [9.13, 8.88, 7.91], [6.82, 9.4, 6.37], [3.54, 2.96, 7.81], [1.73, 9.79, 7.49], [5.07, 10.88, 5.07], [8.45, 4.31, 10.13], [5.22, 5.72, 0.03], [1.77, 4.17, 1.46], [0.43, 5.76, 2.56], [10.2, 5.54, 4.61], [0.16, 7.43, 8.45], [5.66, 8.32, 4.29], [5.68, 6.76, 7.25], [1.5, 5.03, 7.97], [9.71, 0.34, 10.62], [9.19, 5.32, 2.22], [10.73, 3.38, 3.19], [4.31, 5.35, 8.89], [7.86, 6.45, 0.31], [5.7, 1.38, 7.77], [0.52, 0.9, 5.18], [9.97, 7.66, 1.4], [9.33, 6.75, 9.55], [2.42, 11.1, 9.65], [0.05, 0.76, 2.89], [3.18, 10.72, 1.79], [5.96, 3.53, 9.91], [5.5, 0.63, 2.11], [7.56, 10.92, 8.38], [7.69, 7.45, 2.75], [2.9, 0.64, 6.21], [3.03, 8.57, 0.81], [4.17, 10.31, 11.01]], "Si": [[8.69, 0.96, 0.4], [10.55, 6.77, 5.55], [6.69, 10.86, 2.25], [1.22, 10.9, 8.58], [4.09, 0.82, 5.12], [4.86, 5.36, 7.36], [3.89, 0.79, 2.19], [2.49, 4.04, 7.12], [10.47, 4.96, 3.14], [4.98, 2.64, 7.08], [4.79, 4.61, 10.23], [10.2, 1.89, 2.87], [3.25, 3.65, 1.08], [6.15, 7.96, 2.79], [1.47, 1.41, 6.36], [8.67, 6.75, 1.67], [7.3, 1.03, 7.68], [8.13, 5.89, 10.15], [3.12, 8.93, 7.56], [1.29, 6.62, 7.59], [9.88, 7.46, 8.21], [7.5, 3.02, 9.86], [5.43, 9.35, 5.51], [7.58, 9.41, 7.81], [8.4, 0.27, 4.78]]}}, "density": {"method": "The volume that VASP's r²SCAN+rVV10 gave after the learned potential's quench.", "known_error": "It was 4% from the measured density (root mean square) in 45 oxide glasses and dense films.", "g_per_cm3": 2.11}, "thermal_conductivity": {"method": "Calculated by the harmonic theory of Allen and Feldman, in r²SCAN+rVV10 without spin, by our plane-wave PAW DFT code. That relaxed the cell's atoms again at its volume, to 0.003 eV/Å, and found its force constants by perturbation theory, at 500 eV and Γ. They were interpolated to 4×4×4 wavevectors, with the long-ranged forces of the Born charges. A mode's diffusivity sums its couplings to the others by the heat flux, and we gave that sum's delta function a Gaussian's standard deviation of 1.6 meV, which is four spacings of the lower half of the modes. The modes have Bose–Einstein statistics, and the structure is frozen at every temperature. Anharmonicity, the long free paths of sound waves, any electrons' heat and a film's interfaces are left out.", "known_error": "It usually reads low, and it failed its check on films. For about 55 bulk oxide glasses at room temperature, it gave a median 0.8 of the measured value, and 0.65 to 1.1 for eight in ten. About a quarter of those were measured as diffusivities, which we multiplied by our own heat capacities. For 19 oxide and nitride films the median was 0.8 too, but that range was 0.5 to 1.6, and it predicted the changes between one laboratory's films no better than assuming none. In–Zn and In–Ga–Zn oxides read 0.45 to 0.75, and no oxide of Hf or Zr could be checked. Other temperatures are nearly unchecked, and the cold values can be much lower still, as Si₃N₄'s was at 100 K.", "at_300_k_w_per_m_k": 0.801, "along_x_y_and_z_at_300_k_w_per_m_k": [0.663, 0.955, 0.784], "by_temperature_w_per_m_k": {"100 K": 0.386, "150 K": 0.54, "200 K": 0.652, "250 K": 0.736, "300 K": 0.801, "400 K": 0.893, "500 K": 0.953, "600 K": 0.993}}, "dielectric_response": {"method": "Perturbation theory in r²SCAN+rVV10 by our DFT code, on a shifted 2×2×2 mesh, with the ions' part from the harmonic modes at Γ. One soft mode can dominate that part in a cell.", "known_error": "These weren't themselves checked against measurements. In 356 oxide cells both constants were a median 2% above those of a method in VASP, whose static constant erred by about 25% against measured oxides. That one was 1.6 to 1.8 times too high for five of nine films with much La or Zr, and only 0.4 to 0.6 of the four highest measured constants, those of Nb₂O₅, SrTa₂O₆, LaLuO₃ and a bismuth borate.", "electronic_dielectric_constant": 2.13, "static_dielectric_constant": 3.65, "mean_born_charges_e": {"B": 2.22, "O": -1.58, "Si": 3.22}}, "run_times": ["r²SCAN+rVV10 relaxation, perturbation theory with a field and Allen–Feldman sums in our DFT code (100 atoms): 478 s on 16 vCPUs (AMD EPYC)."]}